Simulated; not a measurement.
{"formula": "SrAg2O4", "space_group": "I4_1/a", "property": "Seebeck coefficient against doping and temperature", "of": {"carriers": "holes"}, "method": {"name": "Boltzmann equation at a constant relaxation time, on r²SCAN's bands with spin–orbit coupling", "program": "The DFT code and BoltzTraP2 26.3.1", "known_error": "In our only tests with gaps over 1 eV in r²SCAN, on three oxides and TiCoSb, whose gaps reach 2.2 eV, it fell short of all 14 measured coefficients, typically by a third."}, "notes": ["BoltzTraP2 interpolated the bands from 180 k-points that symmetry leaves distinct, and misses further points near the edges by about 1 meV.", "Each mass is that of one parabolic band with as many holes and the same conductivity or Seebeck coefficient. Those are of the holes alone, and count the undoped crystal's own among them.", "The values without an axis are for grains of all orientations side by side.", "While one sign of carrier conducts, the coefficient depends on how the relaxation time changes with energy, and not on its length. The second set of values has scattering in proportion to the density of states, which in doped crystals missed measurements by more, nearly always falling short, and sometimes had the wrong sign.", "Doping only moves the Fermi level in the static crystal's bands, which is crude at 10²¹ per cm³. Phonon drag and polarons are left out, and whether the crystal can be so doped or so heated isn't calculated.", "The remaining notes are on the crystal's structure and ground state.", "In our tests on oxides and fluorides of Cu or Ag that is beyond divalent, the gap in r²SCAN was typically 45 to 65% narrower than HSE06's, which may itself be too wide."], "caution": "Some of these results are doubtful; see the notes after them.", "structure": {"origin_choice": 2, "cell": {"a": 6.143, "c": 10.2}, "sites": [["Ag", "8c", 0, 0, 0], ["Sr", "4b", 0, 0.25, 0.625], ["O", "16f", 0.1436, 0.0315, 0.8248]], "relaxed_in": "r²SCAN", "starting_structure": "a calculated one from the Open Quantum Materials Database"}, "values": {"net_doping_per_cm3": [1e+18, 1e+19, 1e+20, 1e+21], "seebeck_coefficient_microvolt_per_K": {"300 K": [789, 591, 392, 194], "600 K": [852, 654, 456, 258], "900 K": [377, 681, 493, 295]}, "seebeck_coefficient_with_scattering_by_density_of_states_microvolt_per_K": {"300 K": [767, 568, 370, 172], "600 K": [842, 644, 446, 251], "900 K": [-278, 642, 492, 296]}, "seebeck_coefficient_by_axis_microvolt_per_K": {"a": {"300 K": [786, 587, 389, 190], "600 K": [843, 645, 446, 248], "900 K": [318, 668, 481, 283]}, "c": {"300 K": [797, 599, 401, 203], "600 K": [871, 673, 475, 278], "900 K": [499, 705, 514, 317]}}, "conductivity_over_relaxation_time_1e18_per_ohm_m_s": {"300 K": [0.0056, 0.055, 0.55, 5.1], "600 K": [0.0038, 0.038, 0.38, 3.6], "900 K": [0.0052, 0.031, 0.31, 3.0]}, "conductivity_over_relaxation_time_by_axis_1e18_per_ohm_m_s": {"a": {"300 K": [0.0059, 0.059, 0.59, 5.5], "600 K": [0.0039, 0.039, 0.39, 3.7], "900 K": [0.0052, 0.03, 0.3, 2.9]}, "c": {"300 K": [0.0048, 0.048, 0.48, 4.5], "600 K": [0.0037, 0.037, 0.37, 3.6], "900 K": [0.0051, 0.033, 0.33, 3.3]}}, "undoped_seebeck_coefficient_microvolt_per_K": {"900 K": -289}, "undoped_seebeck_coefficient_with_scattering_by_density_of_states_microvolt_per_K": {"900 K": -649}, "undoped_seebeck_coefficient_by_axis_microvolt_per_K": {"a": {"900 K": -336}, "c": {"900 K": -169}}, "undoped_conductivity_over_relaxation_time_1e18_per_ohm_m_s": {"900 K": 0.0051}, "undoped_conductivity_over_relaxation_time_by_axis_1e18_per_ohm_m_s": {"a": {"900 K": 0.0055}, "c": {"900 K": 0.0043}}, "undoped_carriers_of_each_sign_per_cm3": {"900 K": 4.9e+17}, "fermi_level_below_the_valence_band_top_eV": {"300 K": [-0.19, -0.13, -0.07, 0.0], "600 K": [-0.43, -0.31, -0.19, -0.06], "900 K": [-0.66, -0.5, -0.32, -0.13]}, "conductivity_mass_in_electron_masses": {"300 K": [5.1, 5.1, 5.1, 5.5], "600 K": [7.4, 7.4, 7.4, 7.8], "900 K": [9.1, 9.1, 9.1, 9.4]}, "seebeck_mass_in_electron_masses": {"300 K": [9.9, 9.9, 9.8, 9.1], "600 K": [8.0, 8.0, 8.0, 7.8], "900 K": [7.2, 7.2, 7.2, 7.1]}, "highest_power_factor_over_relaxation_time_1e10_W_per_m_K2_s": {"300 K": 19, "600 K": 24, "900 K": 26}, "doping_at_that_power_factor_per_cm3": {"300 K": 1e+21, "600 K": 1e+21, "900 K": 1e+21}, "seebeck_coefficient_at_that_power_factor_microvolt_per_K": {"300 K": 194, "600 K": 258, "900 K": 295}, "gap_of_these_bands_eV": 1.32}, "ground_state": {"method": "r²SCAN", "program": "dft", "energy_above_hull_meV_per_atom": 0, "magnetic_order": "none"}, "notes_on_the_results": {"notes": ["The undoped crystal's own electrons and holes change the coefficient by 10 μV/K or more up to 10¹⁹ per cm³ at 900 K, and the second set's often at heavier doping and lower temperature too. Those values hang on the gap, and on giving electrons and holes the same relaxation time. r²SCAN usually makes a gap too narrow. HSE06 gives these bands a gap of 2.47 eV.", "The holes are so heavy that they may hop rather than move in bands, which the calculation assumes.", "The bands have a gap of 1.32 eV, against a gap of 1.32 eV without spin–orbit coupling.", "Within 0.3 eV of their top, the valence bands have maxima at the zone-boundary point k = (0.5, 0, 0.5) (2 valleys), at Γ (one valley, 0.06 eV lower), at Γ (one valley, 0.10 eV lower), at a point near k = (0.21, 0.24, 0.19) (4 valleys, 0.10 eV lower) and further off at other points. Here k is in the reciprocal axes of the conventional cell. Valleys with a barrier of under 15 meV between them count as one.", "The undoped values hang on the gap, and the coefficient above all on the assumption that electrons and holes have the same relaxation time. At 300 and 600 K the gap is too wide for the sums to give them.", "The highest power factor is sought among the dopings of 10¹⁷ to 10²¹ per cm³ that give the coefficient the carriers' own sign, and leave the Fermi level within 0.5 eV of the gap. At 300, 600 and 900 K it is still rising at one of those limits."]}, "run_times": {"this_property": ["r²SCAN+SOC single point with band energies, 2 runs (14 atoms, 4×4×4 k-mesh): 24 s (bands at 34 k-points) and 44 s (bands at 186 k-points) on 16 vCPUs.", "BoltzTraP2, band interpolation and Boltzmann transport (14 atoms, 17 bands, 180 irreducible k-points): 8 s on 4 vCPUs (AMD EPYC).", "BoltzTraP2, band interpolation and search for valleys (14 atoms, 17 bands, 180 irreducible k-points): 3 s on 4 vCPUs (AMD EPYC).", "Together these used 19 vCPU-minutes."]}}